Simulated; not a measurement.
{"formula": "HgZnSe2", "space_group": "Pna2_1", "property": "point defect", "of": {"defect": "interstitial H"}, "method": {"name": "DD-RSH-CAM supercell at one k-point, with the atoms held where r²SCAN+rVV10 left them after a search in PBEsol, and corrected for its size", "program": "VASP 6.6.1, with our DFT code for the band gap and the permittivities, and pydefect 0.10.1 for the correction", "known_error": "Hydrogen's levels were 0.13 eV from measured ones on average in eight semiconductors."}, "notes": ["Charges from +1 to −1 were calculated, in a supercell of 48 atoms whose images lie 9.9 Å apart. There, at one mean-value k-point, away from Γ, VASP relaxed twelve defect structures with PBEsol, and then, with r²SCAN+rVV10, the best at each charge that the defect held. A relaxation stops, often at its first step in the second functional, once it is predicted to gain under 4 meV more in the first or 8 meV in the second, and that gain is counted. One that runs out of steps may have up to 50 meV left. The size correction (after Kumagai and Oba) uses a static permittivity of 13.9 to 15.2 by axis.", "Only its likeliest places were calculated, so a lower one may have been missed. Only the nearest neighbours are listed, so longer bonds may be left out.", "A shallow level's depth isn't the hybrid's own, since the model takes its mass and permittivity from the study in r²SCAN.", "The remaining notes are on the crystal's structure and ground state.", "Without spin–orbit coupling, a narrow gap in r²SCAN+rVV10 of a compound of Sb, Te, Hg or Tl can be too wide as well as too narrow."], "caution": "Some of these results are doubtful; see the notes after them.", "values": {"host_band_gap_eV": 1.46, "stable_charges": [1, 0], "transition_levels": [{"charges": "+1/0", "above_valence_band_eV": 1.46, "below_conduction_band_eV": 0.0, "kind": "shallow donor"}]}, "structure": {"cell": {"a": 7.162, "b": 8.323, "c": 6.83}, "sites": [["Hg", "4a", 0.0875, 0.1241, 0], ["Zn", "4a", 0.0788, 0.6255, 0.0027], ["Se", "4a", 0.0678, 0.6113, 0.6452], ["Se", "4a", 0.0963, 0.1387, 0.6113]], "relaxed_in": "r²SCAN+rVV10", "starting_structure": "a calculated one from the Alexandria database"}, "ground_state": {"method": "r²SCAN+rVV10", "program": "our DFT code", "energy_above_hull_meV_per_atom": 20, "magnetic_order": "none"}, "notes_on_the_results": {"notes": ["VASP then ran DD-RSH-CAM on three of the defect's structures and on the perfect cell, with the atoms held. Those are the states that were stable in r²SCAN or might become so, and the hybrid hasn't tested any other charge. The valence-band top is the perfect cell's highest level, moved by r²SCAN's step from its k-point to the true top, and the gap of 1.5 eV is DD-RSH-CAM's by our DFT code. These values leave out spin–orbit coupling, which narrows the ground state's gap by 0.10 eV. DD-RSH-CAM's share of exact exchange falls from 100% at short range to 12% at long range, which is the inverse of the crystal's electronic permittivity, and is half way between at 0.4 Å.", "As the Fermi level rises through the gap, the defect's charge goes from +1 to 0. (+1/0) is shallow: no deeper state of its electron was found, and a hydrogen-like model with a calculated band mass of 0.08 free-electron masses binds it by under 0.01 eV. No negative state was found to be stable in the gap (though the crossing (+1/−1) lies only 0.41 eV inside the conduction band).", "Counting from the valence-band top, the study from r²SCAN+rVV10's energies, in HSE06's gap of 1.1 eV, has (+1/0) shallow, under 0.01 eV from the conduction-band bottom by a hydrogen-like model.", "At a charge of +1, it has 1 Se at 1.49 Å, and one Hg atom has moved 0.7 Å away from it.", "Another form of this crystal is 3 meV per atom lower, so this one may be unstable to a distortion that this supercell can't hold."]}, "run_times": {"this_property": ["Our DFT code, r²SCAN DFPT permittivity and Born charges with their ground state (16 atoms, 96 k-points, further k-points of its own for the field's response): 4.8 min on 16 vCPUs (Intel Xeon).", "Our DFT code, RPA@r²SCAN dielectric matrix at one q-point with its ground state (16 atoms, 2 k-points, 1,698 empty bands, 150 eV screening cutoff): 67 s on 16 vCPUs (AMD EPYC).", "Our DFT code, DD-RSH-CAM single point (16 atoms, 54 k-points): 3.2 min on 32 vCPUs (AMD EPYC).", "Our DFT code, r²SCAN single point, 2 runs (16 atoms): 31 s (36 k-points) and 46 s (96 k-points) on 4 vCPUs (AMD EPYC).", "Our DFT code, r²SCAN single point with band energies (16 atoms, 72 k-points, bands at 93 k-points): 37 s on 16 vCPUs (AMD EPYC).", "Our DFT code, r²SCAN single point with band energies, 2 runs (16 atoms, bands at 4 k-points): 30 s (54 k-points) and 61 s (72 k-points) on 4 vCPUs (AMD EPYC).", "Our DFT code, HSE06 single point (16 atoms, 54 k-points): 2.6 min on 32 vCPUs (AMD EPYC).", "Our DFT code, r²SCAN DFPT Γ-point phonons, permittivity and Born charges with their ground state (16 atoms, 96 k-points, further k-points of its own for the field's response): 5.2 min on 16 vCPUs (AMD EPYC).", "pydefect, finite-size charge corrections, 16 runs: 2 to 3 s each on 4 vCPUs, summing to 35 s.", "Its runs, timed or not, include those on the perfect crystal, and the semilocal search for the defect's structures."]}}